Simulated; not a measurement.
{"material": "amorphous Si₅₅H₄₅ at 2.042 g/cm³", "family": "covalent amorphous films", "design": {"base": "Si", "second": "H", "second_percent": 45, "third": null, "third_percent": 0, "fourth": null, "fourth_percent": 0, "packing": 99}, "nominal_atomic_percent": {"H": 45.0, "Si": 55.0}, "method": "One cell of this glass, which learned potentials quenched from the melt and DFT then relaxed. One cell's values scatter about the glass's. Springs hindered gas molecules from forming while it was hot, and where there is Si they also hinder any O from bonding to C or H. The density is an input. So fast a quench leaves far more dangling bonds than a real film has, and the composition may really crystallise or unmix. VASP then calculated the cells in r²SCAN+rVV10 at one k-point, without spin. A cell counts as relaxed if no force is over 0.15 eV/Å. A learned potential proposes how the ions follow a strain or a field, and directions in which it slides are pinned. That can leave one cell's modulus a fifth too high. The moduli are Voigt's averages, an upper bound. Neighbours are counted within 0.4 Å of the sum of their covalent radii but not across four-membered rings, and their means are over the atoms other than hydrogen. The mean bond length averages each kind of bond's median, and leaves out bonds to hydrogen. The formation energy is from the elements' crystals and molecules, whose runs had their own cutoff and k-meshes, with no correction. The electrons' responses are plain r²SCAN's. The spectrum is of independent electrons on a finer mesh, with the empty bands raised by HSE06's shift. The index is at 633 nm, from ε∞ in a finite field, with that spectrum's dispersion. A defect's absorption can pull a cell's index below √ε∞.", "check_against_measurements": {"summary": "Against measurements on deposited films, at their measured densities, this method's mean error, and its root-mean-square error in a change, were: Young's modulus 15% high and 31% (9 cases, and 4 with no value); index 31% high and 76% (10 cases, and 7 with no value); dielectric constant κ 4% low and 23% (13 cases, and 1 with no value). Over amorphous materials of all sorts, they were 1% high and 2% for 50 bond lengths, and 1% high and 13% for 53 coordination numbers. The index did no better than predicting no change. No formation energy or thermal conductivity was compared.", "properties": {"Young's modulus": {"bar": "missed, with an error in a change of 31%, against a bar of 22% and 143% for predicting no change", "least_change_taken_as_resolved": "37%"}, "dielectric constant κ": {"bar": "missed, with an error in a change of 23%, against a bar of 15% and 40% for predicting no change", "least_change_taken_as_resolved": "27%"}, "mean bond length": {"bar": "missed, with an error in a change of 2.7% among films, against a bar of 2% and 22% for predicting no change", "least_change_taken_as_resolved": "4%"}, "mean coordination number": {"bar": "missed, with an error in a change of 13% (15% among films), against a bar of 10% and 69% for predicting no change", "least_change_taken_as_resolved": "17%"}}, "failed": {"refractive index": "an error in a change of 76%, against a bar of 3.5% and 18% for predicting no change"}}, "atoms_in_the_cell": {"H": 66, "Si": 81}, "density_g_per_cm3": 2.042, "youngs_modulus_gpa": 66.332, "mean_coordination": 4.037, "mean_bond_length_angstrom": 2.315, "formation_energy_ev_per_atom": 0.206, "pressure_gpa": 5.825, "bulk_modulus_gpa": 51.739, "shear_modulus_gpa": 25.783, "hse06_gap_between_levels_at_gamma_ev": 0.442, "failures": ["It gave no response to a field. Its gap in r²SCAN is under 0.25 eV, which is too narrow for a finite field."], "structure_from_the_learned_potential": {"cubic_cell_side_angstrom": 12.394, "positions_angstrom": {"H": [[4.814, 5.295, 6.455], [7.55, 6.292, 10.828], [6.068, 4.864, 11.692], [6.774, 6.88, 4.366], [10.741, 3.972, 12.149], [4.164, 10.815, 2.005], [10.752, 1.567, 8.986], [2.578, 11.143, 12.338], [5.205, 3.246, 7.252], [2.219, 9.413, 3.91], [6.672, 7.03, 0.607], [6.839, 4.914, 8.295], [2.83, 8.741, 8.732], [11.598, 2.281, 5.022], [7.67, 9.586, 1.023], [2.873, 9.187, 6.44], [2.604, 11.475, 4.618], [9.077, 8.402, 3.671], [4.873, 8.954, 2.879], [1.395, 2.088, 10.506], [5.371, 9.884, 12.202], [1.524, 1.071, 8.426], [4.189, 7.282, 7.28], [6.622, 7.876, 6.55], [0.54, 11.003, 1.182], [11.925, 2.572, 7.353], [8.913, 5.613, 9.035], [1.646, 11.662, 6.897], [5.069, 5.866, 1.327], [10.169, 6.677, 2.622], [10.034, 0.833, 11.641], [1.052, 9.075, 1.939], [10.777, 8.893, 5.155], [5.205, 4.244, 9.578], [1.8, 7.594, 5.228], [10.705, 11.732, 9.763], [9.049, 7.439, 5.636], [6.451, 3.373, 5.307], [4.406, 7.582, 9.654], [6.247, 6.982, 8.851], [10.564, 10.907, 3.575], [9.412, 2.919, 10.422], [11.34, 7.27, 9.448], [11.054, 9.204, 8.046], [10.982, 8.749, 2.769], [9.415, 9.307, 6.534], [2.555, 0.761, 11.582], [9.429, 8.5, 1.297], [10.594, 10.173, 0.071], [4.305, 8.435, 0.87], [3.778, 4.415, 8.209], [11.482, 4.961, 10.289], [3.955, 11.273, 6.522], [10.439, 6.535, 7.286], [10.718, 3.913, 8.894], [6.391, 8.256, 10.89], [6.97, 3.061, 9.01], [2.144, 7.194, 7.112], [2.951, 11.264, 8.52], [0.365, 0.522, 11.946], [1.648, 1.038, 6.331], [11.413, 2.051, 10.703], [0.42, 11.712, 10.038], [9.009, 10.076, 8.536], [6.661, 5.5, 6.015], [8.552, 9.869, 11.002]], "Si": [[2.64, 2.054, 5.926], [10.716, 1.076, 5.03], [0.584, 10.764, 6.404], [5.302, 0.34, 4.092], [11.837, 7.251, 0.103], [6.604, 1.86, 9.793], [3.491, 1.739, 3.839], [10.222, 0.226, 8.684], [0.624, 11.677, 2.505], [3.313, 3.644, 12.258], [7.884, 1.901, 3.202], [8.956, 5.978, 10.478], [6.586, 8.306, 9.42], [11.046, 3.758, 7.464], [3.044, 7.215, 4.518], [10.212, 7.874, 10.215], [0.915, 4.742, 3.823], [12.22, 5.561, 6.621], [7.013, 1.997, 12.078], [2.225, 6.23, 2.632], [5.374, 0.56, 0.378], [7.889, 3.878, 0.704], [4.099, 11.286, 9.527], [5.448, 11.556, 2.157], [0.616, 10.249, 10.182], [6.524, 8.313, 5.139], [2.333, 4.178, 8.412], [6.466, 0.725, 6.026], [11.108, 2.026, 1.688], [4.697, 1.856, 7.101], [7.861, 11.181, 10.904], [7.66, 6.117, 1.233], [1.746, 5.998, 9.711], [9.806, 7.069, 1.244], [1.009, 3.752, 0.081], [7.919, 0.055, 8.982], [1.993, 1.167, 2.24], [5.647, 11.122, 11.429], [1.326, 7.789, 1.261], [7.624, 5.225, 7.089], [11.649, 8.443, 4.049], [8.729, 8.638, 8.706], [7.508, 5.655, 3.506], [11.564, 6.113, 4.461], [0.142, 9.281, 8.097], [12.131, 1.864, 11.974], [9.031, 7.046, 7.065], [2.706, 10.211, 11.183], [10.947, 11.868, 6.596], [0.125, 5.472, 11.209], [9.117, 3.736, 6.186], [4.51, 8.958, 4.322], [4.82, 4.765, 10.902], [8.198, 9.503, 4.126], [11.377, 9.313, 11.542], [1.817, 4.247, 6.053], [2.231, 2.05, 9.287], [8.724, 0.453, 12.222], [3.794, 5.24, 5.391], [9.592, 4.923, 4.199], [6.441, 3.61, 3.835], [3.265, 1.386, 0.316], [7.11, 11.259, 7.154], [4.411, 1.205, 9.299], [4.247, 3.88, 3.549], [8.688, 0.007, 2.055], [3.174, 8.243, 12.318], [9.433, 3.397, 2.385], [0.904, 7.135, 7.92], [0.638, 3.075, 2.294], [9.048, 10.621, 5.966], [5.489, 9.939, 8.196], [0.921, 10.052, 4.195], [7.443, 10.466, 2.197], [3.882, 5.023, 1.629], [9.445, 3.995, 11.441], [10.832, 12.323, 3.031], [3.704, 8.657, 7.538], [8.508, 1.688, 5.401], [3.698, 6.753, 10.655], [3.987, 11.13, 5.043]]}}, "structure_relaxed_by_dft": {"cubic_cell_side_angstrom": 12.394, "positions_angstrom": {"H": [[4.844, 5.285, 6.432], [7.543, 6.338, 10.863], [6.096, 4.864, 11.666], [6.764, 6.873, 4.309], [10.753, 4.029, 12.178], [4.113, 10.86, 1.997], [10.78, 1.515, 9.057], [2.517, 11.137, 12.341], [5.149, 3.258, 7.161], [2.212, 9.399, 3.971], [6.654, 7.072, 0.639], [6.831, 4.95, 8.294], [2.805, 8.756, 8.704], [11.592, 2.264, 5.012], [7.613, 9.56, 0.998], [2.895, 9.194, 6.395], [2.631, 11.496, 4.56], [9.078, 8.41, 3.705], [4.952, 8.961, 2.867], [1.407, 2.154, 10.479], [5.285, 9.897, 12.176], [1.606, 1.089, 8.393], [4.162, 7.262, 7.276], [6.618, 7.818, 6.558], [0.571, 10.949, 1.215], [11.938, 2.524, 7.336], [8.916, 5.68, 9.042], [1.642, 11.674, 6.972], [5.125, 5.834, 1.295], [10.173, 6.614, 2.625], [10.035, 0.832, 11.632], [1.11, 9.05, 2.014], [10.785, 8.852, 5.244], [5.185, 4.251, 9.545], [1.812, 7.564, 5.166], [10.65, 11.626, 9.775], [9.093, 7.425, 5.626], [6.464, 3.368, 5.341], [4.39, 7.595, 9.677], [6.233, 6.957, 8.826], [10.572, 10.832, 3.7], [9.441, 2.971, 10.396], [11.341, 7.296, 9.443], [11.047, 9.191, 8.016], [10.976, 8.72, 2.799], [9.404, 9.322, 6.495], [2.537, 0.737, 11.536], [9.389, 8.501, 1.345], [10.563, 10.187, 0.12], [4.293, 8.443, 0.904], [3.784, 4.514, 8.187], [11.477, 5.0, 10.284], [3.963, 11.29, 6.5], [10.452, 6.512, 7.328], [10.774, 3.877, 8.941], [6.393, 8.289, 10.865], [7.012, 3.116, 8.99], [2.132, 7.166, 7.051], [2.924, 11.266, 8.53], [0.401, 0.592, 12.009], [1.573, 1.005, 6.221], [11.405, 2.05, 10.728], [0.391, 11.735, 10.012], [8.995, 10.095, 8.504], [6.683, 5.487, 5.972], [8.561, 9.897, 10.932]], "Si": [[2.607, 2.013, 5.905], [10.718, 1.048, 5.023], [0.59, 10.777, 6.44], [5.318, 0.368, 4.061], [11.826, 7.286, 0.138], [6.621, 1.919, 9.773], [3.486, 1.741, 3.822], [10.207, 0.19, 8.727], [0.601, 11.664, 2.524], [3.331, 3.621, 12.239], [7.912, 1.885, 3.243], [8.946, 6.024, 10.499], [6.589, 8.283, 9.393], [11.071, 3.72, 7.502], [3.073, 7.198, 4.477], [10.199, 7.91, 10.187], [0.947, 4.748, 3.797], [12.232, 5.532, 6.644], [7.032, 1.999, 12.075], [2.286, 6.21, 2.585], [5.364, 0.568, 0.337], [7.915, 3.882, 0.689], [4.088, 11.285, 9.527], [5.427, 11.572, 2.129], [0.568, 10.266, 10.191], [6.523, 8.322, 5.166], [2.35, 4.212, 8.405], [6.443, 0.711, 6.028], [11.106, 1.994, 1.754], [4.668, 1.848, 7.086], [7.843, 11.196, 10.923], [7.637, 6.11, 1.211], [1.748, 6.019, 9.723], [9.786, 7.07, 1.268], [1.031, 3.793, 0.06], [7.89, 0.079, 8.989], [1.985, 1.148, 2.226], [5.612, 11.113, 11.381], [1.33, 7.781, 1.286], [7.623, 5.237, 7.081], [11.639, 8.452, 4.097], [8.721, 8.654, 8.675], [7.543, 5.642, 3.507], [11.596, 6.119, 4.481], [0.135, 9.272, 8.105], [12.111, 1.916, 12.02], [9.059, 7.037, 7.059], [2.662, 10.199, 11.184], [10.936, 11.871, 6.627], [0.108, 5.518, 11.218], [9.125, 3.722, 6.234], [4.519, 8.966, 4.295], [4.834, 4.749, 10.891], [8.187, 9.522, 4.122], [11.329, 9.336, 11.564], [1.838, 4.222, 6.044], [2.273, 2.084, 9.28], [8.744, 0.441, 12.247], [3.801, 5.229, 5.386], [9.615, 4.91, 4.237], [6.457, 3.58, 3.863], [3.237, 1.352, 0.285], [7.087, 11.26, 7.167], [4.438, 1.21, 9.303], [4.265, 3.877, 3.546], [8.691, 12.362, 2.086], [3.171, 8.244, 12.334], [9.437, 3.399, 2.403], [0.925, 7.131, 7.91], [0.642, 3.091, 2.255], [9.016, 10.648, 5.961], [5.483, 9.924, 8.193], [0.913, 10.057, 4.228], [7.401, 10.443, 2.176], [3.94, 4.99, 1.603], [9.473, 4.033, 11.434], [10.805, 12.257, 3.044], [3.699, 8.653, 7.52], [8.512, 1.674, 5.438], [3.708, 6.748, 10.678], [4.003, 11.142, 5.02]]}}, "run_times": ["melt and quenches on learned NEPs in LAMMPS, and an anneal on PET-MAD-S 1.6, 6 runs (146 to 147 atoms): 3,704 to 7,616 s each on 4 vCPUs (AMD EPYC, Intel Xeon).", "r²SCAN+rVV10 relaxation in VASP, 6 runs (146 to 147 atoms): 294 to 981 s each on 16 vCPUs (AMD EPYC, Intel Xeon).", "r²SCAN response to a field in VASP, 3 runs (146 to 147 atoms): 892 to 1,411 s each on 16 vCPUs (AMD EPYC).", "r²SCAN+rVV10 force constants in VASP, 3 runs (146 to 147 atoms): 467 to 565 s each on 16 vCPUs (AMD EPYC, Intel Xeon).", "r²SCAN+rVV10 elastic constants in VASP, 6 runs (146 to 147 atoms): 502 to 735 s each on 16 vCPUs (AMD EPYC, Intel Xeon).", "HSE06 levels in VASP, 4 runs (146 to 147 atoms): 49 to 101 s each on 16 vCPUs (AMD EPYC, Intel Xeon).", "r²SCAN optical spectrum in VASP, 4 runs (146 to 147 atoms): 211 to 523 s each on 16 vCPUs (AMD EPYC, Intel Xeon).", "r²SCAN response to a field in VASP, with no result: 54 s on 16 vCPUs (AMD EPYC)."]}